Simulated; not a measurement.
{"formula": "TlGeF3", "space_group": "P2_1/m", "property": "one free layer's structure and bands, and the energy to peel it off the crystal", "method": {"name": "r²SCAN+rVV10, with HSE06 for the gap that is marked so", "program": "dft", "known_error": "In our tests its exfoliation energies lay within the wide scatter of measurements for three crystals and 35% under the one measurement for a fourth, the gaps of 11 monolayers were on average a fifth narrower than tunnelling spectra give on a substrate (which itself narrows them), and the ionisation energies of three dichalcogenides were within 0.15 eV of the usual values on a substrate, so that with the narrow gaps their affinities came out 0.4 to 0.6 eV too large, while wide-gap BN's ionisation energy was 1.5 eV too small. Those tests were all without HSE06."}, "notes": ["Here k is in the reciprocal vectors of the layer's cell.", "The layer's other figures leave out spin–orbit coupling.", "The layer was relaxed with about 14 Å of vacuum between its images, keeping its symmetry, and wasn't tested for distortions or unstable vibrations. Its cell is converged to about 0.3% by its stress, with any steps made between relaxations in fixed cells.", "The space group and the ground state are the bulk crystal's, as are the sizes of the errors in the later notes, though their warnings about the method hold for the layer too.", "The remaining notes are on the crystal's structure and ground state.", "Without spin–orbit coupling, the gap in r²SCAN+rVV10 of a halide of Tl or Pb is typically about 10% too narrow."], "caution": "Some of these results are doubtful; see the notes after them.", "structure": {"free_layer": {"layer_group_in_its_standard_setting": "p2_1/m11", "cell": {"a": 4.726, "b": 5.81, "gamma": 90.0}, "columns": ["element", "x", "y", "height_Å"], "atoms": [["Tl", 0.2396, 0.25, -1.222], ["Tl", 0.7604, 0.75, 1.222], ["Ge", 0.6932, 0.75, -2.454], ["Ge", 0.3069, 0.25, 2.454], ["F", 0.3172, 0.75, -1.99], ["F", 0.7599, 0.5251, -1.17], ["F", 0.7599, 0.9749, -1.17], ["F", 0.2401, 0.0251, 1.17], ["F", 0.2401, 0.4749, 1.17], ["F", 0.6827, 0.25, 1.99]], "relaxed_in": "r²SCAN+rVV10"}, "bulk_crystal": {"cell": {"a": 4.748, "b": 5.782, "c": 7.025, "beta": 105.87}, "sites": [["Tl", "2e", 0.1557, 0.25, 0.2983], ["Ge", "2e", 0.4365, 0.25, 0.8537], ["F", "2e", 0.8064, 0.25, 0.8188], ["F", "4f", 0.3163, 0.0258, 0.6623]], "relaxed_in": "r²SCAN+rVV10", "starting_structure": "a calculated one from the Alexandria database"}}, "values": {"exfoliation_energy_meV_per_Å2": 20.3, "exfoliation_energy_meV_per_atom": 56, "layer_band_gap_eV": 4.79, "layer_gap_is_direct": null, "layer_least_direct_gap_eV": 4.8, "layer_least_direct_gap_at": "S", "layer_band_gap_hse06_eV": 5.49, "layer_band_gap_with_spin_orbit_eV": 4.6, "layer_ionisation_energy_eV": 6.58, "layer_electron_affinity_eV": 1.79, "layer_magnetic_order": "none", "layer_thickness_between_outermost_nuclei_Å": 4.91, "layer_strain_when_freed_percent": {"least": -0.5, "greatest": 0.5}, "layer_spacing_in_the_crystal_Å": 6.76, "shortest_contact_between_layers_Å": 3.32}, "ground_state": {"method": "r²SCAN+rVV10", "program": "dft", "energy_above_hull_meV_per_atom": 75, "magnetic_order": "none"}, "notes_on_the_results": {"notes": ["The layer's gap comes out indirect, with its valence top at a point near k = (0.5, 0.33) and its conduction bottom at S, but by under 0.1 eV, too little for the method to settle.", "In HSE06, by the DFT code, at the same positions and without spin–orbit coupling, the layer's gap is 5.49 eV, direct or nearly so. The crystal's gap in HSE06 is 4.02 eV.", "In the DFT code's r²SCAN+rVV10, the layer's gap is 4.60 eV with spin–orbit coupling and 4.79 eV without.", "The shortest contact between the crystal's layers is Tl–F, which may be partly a chemical bond, unlike those in the van der Waals crystals of our tests."]}, "run_times": {"this_property": ["r²SCAN+rVV10 single point, 9 runs (10 atoms): from 14 s to 21 s (both of those: 80 k-points) on 4 vCPUs (Intel Xeon), summing to 2.5 min.", "r²SCAN+rVV10 relaxation in a fixed cell, 4 runs (10 atoms, 20 k-points, cell with vacuum): from 6 s to 18 s (both of those: 5 steps) on 16 vCPUs, summing to 51 s.", "r²SCAN+rVV10 single point with band energies, 4 runs (10 atoms, cell with vacuum): from 10 s (20 k-points, bands at 52 k-points) to 15 s (20 k-points, bands at 37 k-points) on 16 vCPUs (Intel Xeon), summing to 50 s.", "HSE06 single point with band energies, 2 runs (10 atoms): 22 s (12 k-points, bands at 7 k-points, cell with vacuum) and 22 s (30 k-points, bands at 4 k-points) on 16 vCPUs (Intel Xeon).", "r²SCAN+rVV10+SOC single point with band energies, 2 runs (10 atoms, 18 k-points, cell with vacuum): 15 s (with a search for the band edges over many further k-points) and 16 s (bands at 12 k-points) on 16 vCPUs (Intel Xeon).", "Together these used 57 vCPU-minutes."]}}